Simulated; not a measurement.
{"material": "amorphous Co₄₀Fe₄₀Y₂₀", "nominal_atomic_percent": {"Co": 40.0, "Fe": 40.0, "Y": 20.0}, "how_its_cells_were_made": "The learned potential PET-OMat-S 1.0 cooled 4 melts of about 100 atoms (starting temperature 1600 to 1700 K) at 12 to 13 K/ps, with its pressure corrected to DFT's, to 45% of their starting temperature, and then to 300 K in a few ps. VASP, in r²SCAN at one k-point, with collinear spin from a ferromagnetic start, then relaxed each glass's atoms and volume at 0 K. So fast a quench leaves more disorder than a real glass has, and the composition may really crystallise or unmix.", "cell": "Number 3 of 4. One cell's values scatter about the glass's.", "atoms_in_the_cell": {"Co": 40, "Fe": 40, "Y": 20}, "structure": {"method": "A learned potential's quench, relaxed in r²SCAN by VASP.", "cubic_cell_side_angstrom": 11.542, "positions_angstrom": {"Co": [[2.02, 4.78, 2.27], [8.15, 3.67, 1.38], [4.59, 10.79, 6.45], [10.62, 4.88, 9.44], [10.34, 5.33, 5.21], [1.56, 10.66, 0.03], [7.08, 10.53, 9.53], [6.64, 5.05, 2.37], [6.17, 9.22, 7.78], [8.22, 10.29, 7.31], [3.46, 5.62, 10.19], [0.56, 10.04, 5.84], [3.95, 3.29, 7.57], [2.13, 0.27, 9.75], [8.09, 8.37, 8.99], [10.99, 9.43, 11.09], [3.56, 1.64, 11.2], [1.16, 6.19, 8.77], [10.19, 2.33, 9.63], [3.33, 6.0, 4.37], [9.75, 2.86, 4.91], [3.32, 8.79, 1.1], [10.26, 8.93, 7.51], [8.86, 6.22, 8.99], [6.15, 0.15, 7.78], [10.91, 7.66, 5.44], [8.0, 4.01, 3.98], [6.61, 10.84, 0.24], [11.37, 7.04, 2.8], [9.6, 10.32, 9.31], [0.45, 10.14, 8.91], [2.6, 4.19, 5.81], [9.82, 1.74, 0.78], [8.71, 1.67, 2.86], [5.05, 0.76, 1.44], [3.13, 5.3, 8.0], [8.97, 11.08, 1.12], [5.58, 5.3, 0.17], [7.54, 9.06, 1.72], [4.49, 10.38, 9.0]], "Fe": [[6.34, 2.4, 2.97], [0.98, 8.31, 7.38], [0.95, 5.57, 4.25], [10.01, 8.67, 1.55], [0.91, 8.76, 1.27], [7.02, 11.47, 2.7], [5.23, 9.84, 1.97], [5.84, 1.12, 10.33], [11.27, 9.33, 3.6], [3.98, 1.13, 8.58], [4.62, 3.44, 9.93], [7.34, 1.51, 0.83], [4.38, 4.8, 2.57], [8.6, 0.51, 10.57], [9.6, 9.79, 5.46], [8.5, 9.35, 11.11], [9.04, 10.32, 3.26], [11.16, 0.34, 10.47], [4.03, 10.77, 11.34], [1.62, 7.98, 4.8], [2.83, 10.01, 5.3], [10.72, 7.75, 9.47], [2.23, 7.19, 2.61], [1.37, 6.06, 6.47], [3.2, 4.0, 0.38], [11.25, 10.96, 1.51], [3.77, 2.4, 2.59], [6.05, 2.49, 8.02], [8.15, 1.13, 8.4], [5.69, 6.54, 4.31], [5.77, 7.35, 2.12], [10.7, 6.29, 7.42], [0.28, 3.53, 5.82], [5.45, 3.05, 0.71], [3.96, 8.4, 3.69], [4.95, 0.36, 3.9], [2.48, 10.47, 7.69], [1.75, 3.13, 3.85], [10.18, 3.81, 11.43], [3.65, 6.47, 0.77]], "Y": [[0.7, 6.0, 0.07], [8.98, 3.78, 7.24], [7.67, 3.46, 10.25], [10.87, 0.58, 7.4], [7.64, 0.95, 5.42], [10.6, 4.13, 2.66], [6.42, 9.45, 4.71], [8.56, 6.41, 0.19], [2.39, 8.48, 9.97], [5.92, 5.7, 8.61], [8.66, 7.04, 3.48], [11.15, 0.74, 4.02], [3.92, 7.74, 6.75], [5.7, 8.24, 10.84], [8.07, 7.19, 6.51], [1.51, 3.21, 9.07], [2.51, 10.94, 2.68], [2.75, 1.33, 5.86], [5.4, 3.9, 5.3], [1.08, 2.08, 0.86]]}}, "density": {"method": "The volume that VASP's r²SCAN gave after the learned potential's quench.", "known_error": "Against 31 measured amorphous metals it was 3% high on average, and its root-mean-square error in a change was 9%.", "g_per_cm3": 6.88}}